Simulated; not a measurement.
{"formula": "Rb2Au2Sn", "space_group": "C2/c", "property": "electric field gradients and quadrupole couplings", "method": {"name": "r²SCAN", "program": "our DFT code", "known_error": "These runs use's own PAW data, which differ from the ground state's."}, "notes": ["The gradients are for atoms at rest. Vzz is the tensor's principal value of largest size. A coupling is the size of eQVzz/h, for the isotope's tabulated quadrupole moment Q (Stone, IAEA, INDC(NDS)-0833, 2021).", "Spin–orbit coupling is left out, which can move the gradients at and beside Au and Sn. In our tests it moved some heavy elements' by next to nothing, and Bi's in Bi₂Se₃ by over half."], "caution": "Some of these results are doubtful; see the notes after them.", "structure": {"cell": {"a": 11.243, "b": 7.143, "c": 8.069, "beta": 99.99}, "sites": [["Rb", "8f", 0.1442, 0.1229, 0.126], ["Au", "8f", 0.1391, 0.3514, 0.4993], ["Sn", "4e", 0, 0.5745, 0.25]], "relaxed_in": "r²SCAN", "starting_structure": "a calculated one from the Alexandria database"}, "values": {"sites": {"Rb": {"Vzz_1e21_V_per_m2": 6.48, "asymmetry": 0.91, "isotope": "87Rb", "quadrupole_coupling_size_MHz": 20.9, "highest_NQR_line_MHz": 11.8}, "Au": {"Vzz_1e21_V_per_m2": 30.2, "asymmetry": 0.32, "Vzz_axis": "at 88° to its shortest bond (to Sn)", "isotope": "197Au", "quadrupole_coupling_size_MHz": 399, "highest_NQR_line_MHz": 203}, "Sn": {"Vzz_1e21_V_per_m2": 13.1, "asymmetry": 0.32}}}, "ground_state": {"method": "r²SCAN", "program": "our DFT code", "energy_above_hull_meV_per_atom": 76, "magnetic_order": "none"}, "repeats": [{"of": "a calculation of field gradients", "report": ["Electric field gradients at Au, by VASP in r²SCAN, for the crystal at rest. Vzz is the tensor's principal value of largest size, in 10²¹ V/m², and η its asymmetry. C_Q is the size of eQVzz/h, for ¹⁹⁷Au, which has spin 3/2 and Q = +547 mb. Every atom is held where it was in our DFT code's calculation of the field gradients.", "Au: Vzz = +32.3 at 88° to its shortest bond (to Sn) and η = 0.32, so ¹⁹⁷Au has C_Q = 427 MHz and its NQR line at 217 MHz.", "Vzz at other sites: Rb +6.71 (with η = 0.91, so of unsure sign), Sn +12.5.", "Spin–orbit coupling is left out, which can move the gradients at and beside Au and Sn.", "The number of sites follows from the structure, which the repeat holds, so it isn't checked.", "In our repeats of about 150 crystals, VASP's gradients of over 10²¹ V/m² at Os to Hg differed in size from those of our DFT code by a median 19%, and were the larger four times in five."]}], "notes_on_the_results": {"notes": ["By Löwdin's projections in our DFT code, Au's d orbitals hold 9.80 electrons, and dxy + dx²−y² − (dxz + dyz)/2 − dz² is −0.07, with z along the axis of Vzz. These counts move charge from anions to cations, so they compare only between sites with like neighbours, and to about 0.03 electron. A positive imbalance makes Vzz more positive, but uneven p orbitals, which aren't counted, often outweigh it.", "The gradient at Au is less sure than the known error says. Those of linear gold(I) were 11 to 38% too small, and those of square-planar gold(III) up to 1.9 mm/s off, most of all where the measured one is near zero.", "At Rb and Sn, a coarser mesh of k-points may change the gradient by up to a quarter, or by 0.04 × 10²¹ V/m² where it is small.", "Where the asymmetry is near 1, Vzz's sign and axis say little.", "The remaining notes are on the crystal's structure and ground state.", "The crystal lies 76 meV per atom above another structure of this formula, one from our own calculations in space group Cc."]}, "run_times": {"this_property": ["Our DFT code, r²SCAN single point with electric field gradients (10 atoms, 1,296 k-points): 83 s on 16 vCPUs (Intel Xeon).", "Our DFT code, r²SCAN single point with electric field gradients on a coarser k-mesh as a check (10 atoms, 594 k-points): 81 s on 4 vCPUs (Intel Xeon).", "Our DFT code, r²SCAN single point (10 atoms, 288 k-points): 28 s on 16 vCPUs (Intel Xeon).", "Together these used 35 vCPU-minutes."]}}